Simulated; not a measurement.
{"formula": "Ba4La3F17", "space_group": "P1", "property": "point defect", "of": {"defect": "interstitial H"}, "method": {"name": "r²SCAN supercell at one k-point, searched from several starting structures in PBEsol, relaxed in VASP, given its energies by single points in our DFT code, corrected for its size, and set against HSE06's band edges", "program": "VASP 6.6.1 for the supercells' structures, with our DFT code for their energies, our DFT code for the band edges and the permittivity, and pydefect 0.10.1 for the correction", "known_error": "Hydrogen's levels were 0.07 eV from measured ones on average in eight semiconductors, though in wide gaps it came out deep where a shallow state is also seen; formation energies were 0.5 eV off for Schottky and Frenkel pairs, nearly all in halides, and a like calculation of neutral oxygen vacancies was 0.8 eV off. All those tests but the oxygen vacancies' had VASP's energies for the supercells, and not our DFT code's. The cells weren't relaxed again in our DFT code, which would usually change the energies only slightly."}, "notes": ["Charges from +1 to −3 were calculated, in a supercell of 48 atoms whose images lie 9.6 Å apart. There, at one mean-value k-point, away from Γ, VASP relaxed 18 defect structures with PBEsol, and then, with r²SCAN, the best at each charge that the defect held. A relaxation stops, often at its first step in the second functional, once it is predicted to gain under 4 meV more in the first or 8 meV in the second, and that gain is counted. One that runs out of steps may have up to 50 meV left. The size correction (after Kumagai and Oba) uses a static permittivity of 13.8 to 17.8 by axis.", "A charge more negative than −1 would be unusual for this defect, and isn't counted. Its last electrons may be trapped on the host's atoms beside it. Whether a charge more negative than −1 is stable isn't known, since that turns on an energy that this method can't give.", "Only its likeliest places were calculated, so a lower one may have been missed. Only the nearest neighbours are listed, so longer bonds may be left out. HSE06 often makes so wide a gap too narrow, by a few tenths of an eV or, in the widest, by over 2 eV, so levels may lie further from one edge or both than is given, and one just inside the true gap may be missed. The edges' error also passes into the formation energies of charged states, and of those with a shallow or localised carrier.", "The remaining notes are on the crystal's structure and ground state.", "The gap of a halide in r²SCAN is typically 25 to 35% too narrow, by our tests."], "caution": "Some of these results are doubtful; see the notes after them.", "structure": {"cell": {"a": 9.575, "b": 9.58, "c": 9.618, "alpha": 73.19, "beta": 72.69, "gamma": 72.92}, "sites": [["Ba", "1a", 0, 0, 0], ["Ba", "1a", 0.0385, 0.6337, 0.7905], ["Ba", "1a", 0.4296, 0.8388, 0.6953], ["Ba", "1a", 0.4717, 0.473, 0.4725], ["Ba", "1a", 0.6248, 0.7884, 0.0478], ["Ba", "1a", 0.6755, 0.4254, 0.8497], ["Ba", "1a", 0.7802, 0.0441, 0.6344], ["Ba", "1a", 0.8422, 0.6804, 0.425], ["La", "1a", 0.1157, 0.2763, 0.5822], ["La", "1a", 0.1969, 0.8938, 0.3498], ["La", "1a", 0.2624, 0.5638, 0.1227], ["La", "1a", 0.3387, 0.2129, 0.9074], ["La", "1a", 0.5791, 0.1249, 0.2713], ["La", "1a", 0.9097, 0.3534, 0.1942], ["F", "1a", 0.0092, 0.5758, 0.116], ["F", "1a", 0.0648, 0.2899, 0.9604], ["F", "1a", 0.0849, 0.7787, 0.2252], ["F", "1a", 0.1178, 0.0472, 0.5296], ["F", "1a", 0.1815, 0.4914, 0.3946], ["F", "1a", 0.1888, 0.762, 0.9057], ["F", "1a", 0.2053, 0.3045, 0.1642], ["F", "1a", 0.2261, 0.0891, 0.7778], ["F", "1a", 0.2441, 0.3903, 0.6911], ["F", "1a", 0.2735, 0.992, 0.0828], ["F", "1a", 0.2805, 0.7198, 0.5664], ["F", "1a", 0.3502, 0.4618, 0.9009], ["F", "1a", 0.3792, 0.6889, 0.2481], ["F", "1a", 0.3842, 0.199, 0.4781], ["F", "1a", 0.4348, 0.9413, 0.3254], ["F", "1a", 0.4749, 0.6575, 0.9536], ["F", "1a", 0.4844, 0.3915, 0.19], ["F", "1a", 0.518, -0.0018, 0.8255], ["F", "1a", 0.541, 0.149, 0.03], ["F", "1a", 0.5613, 0.2816, 0.7122], ["F", "1a", 0.5984, 0.5975, 0.5995], ["F", "1a", 0.6526, 0.9442, 0.4826], ["F", "1a", 0.6977, 0.2483, 0.3842], ["F", "1a", 0.7101, 0.566, 0.2821], ["F", "1a", 0.7242, 0.748, 0.7438], ["F", "1a", 0.7579, 0.9072, 0.1907], ["F", "1a", 0.7814, 0.2275, 0.0888], ["F", "1a", 0.8076, 0.5287, 0.9924], ["F", "1a", 0.8703, 0.8792, 0.8751], ["F", "1a", 0.8996, 0.1917, 0.7596], ["F", "1a", 0.9351, 0.4864, 0.6631], ["F", "1a", 0.9318, 0.3595, 0.4335], ["F", "1a", 0.9867, 0.0822, 0.2741], ["F", "1a", 0.9857, 0.8138, 0.5294]], "relaxed_in": "r²SCAN", "starting_structure": "a guess, made by putting other elements into another crystal's structure, and relaxing or resizing it with learned potentials"}, "values": {"host_band_gap_eV": 8.28, "stable_charges": [1, -1], "further_charges_may_be_stable": true, "transition_levels": [{"charges": "+1/-1", "above_valence_band_eV": 4.74, "below_conduction_band_eV": 3.54}], "formation_energy_with_fermi_level_at_valence_band_top_eV": {"+1": -2.69, "-1": 6.78}, "formation_energy_with_fermi_level_in_mid_gap_eV": 1.44, "growth_for_these_energies": {"favours_the_defect": "most", "chemical_potentials_from_elements_at_0_K_eV": {"H": -0.71}, "in_equilibrium_with": ["H₂ gas at 1000 K and 1 bar"]}}, "ground_state": {"method": "r²SCAN", "program": "our DFT code", "energy_above_hull_meV_per_atom": 0, "magnetic_order": "none"}, "notes_on_the_results": {"notes": ["Aligned by the mean electrostatic potential, HSE06's valence-band top lies 1.00 eV below r²SCAN's, and its conduction-band bottom 0.62 eV above r²SCAN's, whose gap is 6.66 eV with the supercell's settings. Unless it is said below, a deep level stays put while those edges move, so its depth changes by that edge's shift.", "The formation energies and levels are from single points in our DFT code with r²SCAN, at the same k-point, on the structures that VASP relaxed: the perfect cell's and the defect's at charges of +1, 0, −1, −2 and −3. The elements' energies are our DFT code's too, as the chemical potentials are. The structures, the spins, the orbitals that decide which states count and the relaxation that follows a capture are VASP's. So are r²SCAN's own gap and band edges above.", "The level (+1/−1) takes more than one electron at once (negative U), and there the charge 0 lies 1.01 eV higher.", "At a charge of +1, it has 2 F at 1.10 to 1.19 Å, and one F atom has moved 0.9 Å towards it. At a charge of −1, it has 3 La at 2.47 to 2.55 Å and 4 F at 2.52 to 2.65 Å. At a charge of −2, with one unpaired electron and 81% of the atoms' spin on three La, it has 3 La at 2.37 to 2.69 Å, 4 F at 2.43 to 2.83 Å and 1 Ba at 2.67 Å, and one F atom has moved 0.8 Å away from it. At a charge of −3, it has 2 La at 2.39 to 2.43 Å, 3 F at 2.50 to 2.59 Å and 1 Ba at 2.58 Å, and one F atom has moved 1.7 Å away from it.", "The following capture's numbers are only for information, and aren't settled, since the energy of one of its two charges isn't. At a charge of −2 the defect can capture a hole from the valence-band top, which frees 7.67 eV. The atoms then move, by 6.7 amu^½ Å in mass-weighted distance, and give 1.69 eV to phonons, so the emission peaks at 5.98 eV. Of that relaxation, 0.65 eV is the correction for the cell's size, mostly for the ions' polarisation beyond it. The motion and its forces are only those within the cell. By the forces that set off that motion, the phonons' mean energy is 43 meV, and so the Huang–Rhys factor is 40. That makes the band 0.63 eV wide at half its height in the cold, and 0.77 eV at 300 K. The two states' parabolas cross 5.3 eV up, which is the classical barrier to capture without light. Any error in HSE06's gap passes into these energies.", "Much of the conduction-band bottom lies on La, whose 4f levels r²SCAN misplaces, so the defect's levels are less sure than usual.", "These numbers aren't settled, and are only for information. With the Fermi level at the valence-band top, the formation energy came out at 14.45 eV at a charge of −2 and 22.27 eV at −3. Counted from the valence-band top, the runs put the level (−1/−2) at 7.67 eV and the level (−2/−3) at 7.83 eV.", "With the Fermi level at the valence-band top, the formation energy is 3.05 eV at a charge of 0. By these runs that charge is never stable.", "H₂ is taken as no richer than at 1000 K and 1 bar, and all else is at 0 K. Steam and hydrogen's other gaseous compounds are counted only as solids at 0 K, so in a crystal that hydrogen reduces easily the true formation energy is higher. With the Fermi level less than 2.69 eV above the valence-band top, or less than 1.50 eV below the conduction-band bottom, its energy is below zero, so it would form until it had pushed the Fermi level back."]}, "run_times": {"this_property": ["Our DFT code, r²SCAN single point (48 atoms, 12 k-points): 8 s on 16 vCPUs (AMD EPYC).", "Our DFT code, HSE06 single point with band energies (48 atoms, 8 k-points, bands at 1 k-point): 7.0 min on 32 vCPUs (Intel Xeon).", "Our DFT code, r²SCAN single point with band energies (48 atoms, 3×3×3 k-mesh, bands at 4 k-points): 21 s on 16 vCPUs (Intel Xeon).", "Our DFT code, r²SCAN DFPT Γ-point phonons, permittivity and Born charges with their ground state (48 atoms, 12 k-points, further k-points of its own for the field's response): 6.0 min on 16 vCPUs (Intel Xeon).", "pydefect, finite-size charge corrections, 22 runs: 2 to 3 s each on 4 vCPUs, summing to 50 s.", "Our DFT code, r²SCAN single point, 6 runs (1 k-point): from 20 s (49 atoms, charged cell) to 52 s (49 atoms, spin-polarised) on 4 vCPUs (Intel Xeon), summing to 3.4 min.", "Its runs, timed or not, include those on the perfect crystal, and any on an element, but not those behind its hull of competing phases."]}}